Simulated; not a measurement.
{"material": "amorphous Zr₅₃Hf₄₇ oxide", "nominal_atomic_percent": {"Hf": 15.67, "O": 66.67, "Zr": 17.67}, "how_its_cells_were_made": "The learned potential PET-MAD-S 1.6 cooled 6 melts of about 102 atoms (starting temperature 4300 to 4500 K) at 95 to 99 K/ps, with its pressure corrected to DFT's, to 45% of their starting temperature, and then to 300 K in a few ps. VASP, in r²SCAN+rVV10 without spin, then relaxed each glass's atoms and volume at 0 K. Springs kept the hot anions from pairing. So fast a quench leaves more disorder than a real glass has, and the composition may really crystallise or unmix.", "cell": "Number 4 of 6. One cell's values scatter about the glass's.", "atoms_in_the_cell": {"Hf": 16, "O": 68, "Zr": 18}, "structure": {"method": "A learned potential's quench, last relaxed in r²SCAN+rVV10 by our DFT code.", "cubic_cell_side_angstrom": 10.723, "positions_angstrom": {"Hf": [[3.16, 7.3, 1.87], [5.43, 6.98, 8.12], [10.13, 6.76, 2.07], [6.49, 5.69, 0.99], [3.89, 4.56, 3.86], [3.49, 0.09, 1.82], [6.11, 1.2, 4.55], [3.3, 4.01, 0.7], [6.77, 4.1, 5.6], [2.64, 7.12, 6.1], [5.58, 7.4, 4.36], [8.1, 9.52, 7.26], [0.9, 3.85, 5.78], [5.5, 1.28, 7.92], [6.6, 4.08, 8.94], [9.14, 1.65, 5.53]], "O": [[1.59, 2.7, 0.72], [7.46, 7.65, 5.16], [2.37, 3.06, 4.3], [6.56, 5.28, 7.27], [3.75, 0.77, 8.85], [4.78, 4.8, 1.88], [1.75, 8.21, 9.91], [9.84, 3.29, 6.65], [8.31, 2.98, 8.82], [4.69, 0.73, 6.14], [10.49, 4.82, 2.49], [3.0, 5.01, 5.75], [4.75, 7.49, 6.22], [1.33, 0.04, 5.48], [8.42, 5.08, 4.81], [5.86, 2.4, 9.75], [3.94, 8.78, 0.77], [6.11, 9.18, 3.49], [2.21, 10.71, 0.21], [9.82, 7.78, 0.35], [9.25, 6.01, 7.62], [0.44, 5.68, 5.21], [1.24, 7.5, 2.16], [5.36, 10.71, 0.89], [9.49, 9.17, 8.9], [1.8, 0.89, 3.02], [9.76, 7.84, 3.71], [5.78, 5.41, 4.39], [10.71, 9.85, 1.82], [8.17, 5.97, 2.13], [5.16, 3.06, 4.64], [8.11, 9.37, 1.94], [10.62, 5.67, 9.89], [2.88, 9.25, 2.99], [10.59, 2.68, 4.43], [5.12, 3.28, 7.52], [7.05, 7.55, 0.03], [7.07, 2.16, 6.47], [1.18, 10.51, 8.7], [5.42, 5.45, 9.85], [4.36, 0.74, 3.62], [9.54, 0.46, 7.18], [7.12, 3.71, 1.47], [5.49, 7.16, 2.13], [7.14, 0.17, 8.39], [2.8, 8.95, 7.32], [3.45, 6.13, 8.05], [2.79, 6.0, 0.22], [7.48, 10.55, 5.49], [7.87, 0.99, 0.16], [7.07, 1.02, 2.7], [4.98, 8.63, 8.99], [7.32, 7.84, 8.03], [2.94, 3.43, 9.47], [10.28, 0.61, 10.66], [3.55, 6.72, 3.9], [9.71, 2.43, 2.05], [7.99, 5.25, 9.96], [2.32, 2.46, 6.74], [7.81, 2.7, 4.31], [4.13, 2.19, 1.3], [0.06, 2.41, 9.02], [1.17, 4.64, 7.79], [9.58, 0.11, 3.96], [9.62, 8.73, 6.15], [0.97, 7.32, 7.46], [2.37, 4.52, 2.42], [1.41, 8.3, 5.12]], "Zr": [[8.19, 9.22, 4.0], [1.65, 6.32, 9.2], [6.2, 8.92, 1.3], [3.27, 9.54, 9.27], [8.7, 7.11, 9.48], [9.03, 1.14, 9.15], [8.64, 4.03, 2.87], [2.92, 1.21, 5.05], [9.49, 6.63, 5.69], [1.78, 1.63, 9.67], [0.97, 9.59, 3.59], [9.94, 4.24, 8.56], [0.27, 9.43, 10.55], [6.18, 1.87, 1.01], [0.76, 9.42, 7.0], [0.99, 2.92, 2.63], [9.12, 0.53, 1.76], [3.3, 4.02, 7.59]]}}, "density": {"method": "The volume that VASP's r²SCAN+rVV10 gave after the learned potential's quench.", "known_error": "It was 4% from the measured density (root mean square) in 45 oxide glasses and dense films.", "g_per_cm3": 7.52}, "thermal_conductivity": {"method": "Calculated by the harmonic theory of Allen and Feldman, in r²SCAN+rVV10 without spin, by our plane-wave PAW DFT code. That relaxed the cell's atoms again at its volume, to 0.003 eV/Å, and found its force constants by perturbation theory, at 500 eV and Γ. They were interpolated to 4×4×4 wavevectors, with the long-ranged forces of the Born charges. A mode's diffusivity sums its couplings to the others by the heat flux, and we gave that sum's delta function a Gaussian's standard deviation of 1.1 meV, which is four spacings of the lower half of the modes. The modes have Bose–Einstein statistics, and the structure is frozen at every temperature. Anharmonicity, the long free paths of sound waves, any electrons' heat and a film's interfaces are left out.", "known_error": "It usually reads low, and it failed its check on films. For about 55 bulk oxide glasses at room temperature, it gave a median 0.8 of the measured value, and 0.65 to 1.1 for eight in ten. About a quarter of those were measured as diffusivities, which we multiplied by our own heat capacities. For 19 oxide and nitride films the median was 0.8 too, but that range was 0.5 to 1.6, and it predicted the changes between one laboratory's films no better than assuming none. In–Zn and In–Ga–Zn oxides read 0.45 to 0.75, and no oxide of Hf or Zr could be checked. Other temperatures are nearly unchecked, and the cold values can be much lower still, as Si₃N₄'s was at 100 K.", "at_300_k_w_per_m_k": 0.977, "along_x_y_and_z_at_300_k_w_per_m_k": [0.957, 1.02, 0.957], "by_temperature_w_per_m_k": {"100 K": 0.463, "150 K": 0.659, "200 K": 0.803, "250 K": 0.905, "300 K": 0.977, "400 K": 1.07, "500 K": 1.12, "600 K": 1.14}}, "dielectric_response": {"method": "Perturbation theory in r²SCAN+rVV10 by our DFT code, on a shifted 2×2×2 mesh, with the ions' part from the harmonic modes at Γ. One soft mode can dominate that part in a cell.", "known_error": "These weren't themselves checked against measurements. In 356 oxide cells both constants were a median 2% above those of a method in VASP, whose static constant erred by about 25% against measured oxides. That one was 1.6 to 1.8 times too high for five of nine films with much La or Zr, and only 0.4 to 0.6 of the four highest measured constants, those of Nb₂O₅, SrTa₂O₆, LaLuO₃ and a bismuth borate.", "electronic_dielectric_constant": 4.68, "static_dielectric_constant": 23.4, "mean_born_charges_e": {"Hf": 5.09, "O": -2.58, "Zr": 5.22}}, "run_times": ["r²SCAN+rVV10 relaxation, perturbation theory with a field and Allen–Feldman sums in our DFT code (102 atoms): 838 s on 16 vCPUs (AMD EPYC)."]}